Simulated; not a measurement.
{"formula": "Sc2RhPuO8", "space_group": "Cmmm", "property": "orbital make-up of the electronic states", "method": {"name": "r²SCAN+U (U = 1 eV on Pu), with Löwdin's projections of the states", "program": "dft", "known_error": "We haven't tested it with a U on an f shell, and without a U another choice of orbitals often changes a share by 10 to 60% of itself, and typically moves a centre by 0.1 eV, or by 0.3 for an early metal's d and 0.7 for a metal's p."}, "notes": ["The DFT code projects the states on free atoms' orbitals, made orthogonal by Löwdin's method, and our own script averages over energy, so counts and shares are approximate.", "A shell's centre is the mean energy of the middle 80% of its filled states, over all its element's atoms, and its marks are the means around their 10% and 90% points. Its count includes its share of the bonds, so a formally empty shell has one too.", "What a shell has below the lowest energy that is counted, as in the 2s bands of N, O and F, is left out, so its count can be short.", "Energies are from the valence-band top, and states are counted down to −12 eV. A shell may have gaps between its marks, so its centre is a mean and needn't be a level. Weight in a distant band can pull a mark far out, and the centre too.", "The U lowers the filled states of the shell that it acts on and raises the empty ones, so these figures depend on its size.", "In reality the 5f states of Pu are much changed by spin–orbit coupling and by correlation, which are left out, so their figures are only a rough guide.", "The shares of the highest filled and the lowest empty state are means over any states that are degenerate with them. Those within 0.3 eV can differ, since a flatter band nearby can outweigh that state.", "The rest of the states lies in shells that aren't named, such as most elements' outer s, or in no orbital, as between the atoms. Most metals' empty p shells aren't projected on, so their neighbours' counts and shares take in part of that weight.", "The d shells of Sc and Pu are wide enough to take in part of the neighbours' states, so their weight in the filled states can be too high.", "The remaining notes are on the crystal's structure and ground state.", "The magnetic orders were compared without spin–orbit coupling, which is strong on Rh, and can change which is lowest.", "r²SCAN+U can choose the wrong magnetic order, or give one to a crystal that really has none."], "caution": "The crystal's structure or ground state is in some doubt; see the notes after the results.", "structure": {"cell": {"a": 6.67, "b": 6.867, "c": 6.39}, "sites": [["Sc", "4k", 0, 0, 0.2389], ["Rh", "2b", 0.5, 0, 0], ["Pu", "2c", 0.5, 0, 0.5], ["O", "4g", 0.208, 0, 0], ["O", "4h", 0.1951, 0, 0.5], ["O", "8n", 0, 0.3099, 0.2392]], "relaxed_in": "r²SCAN+U (U = 1 eV on Pu)", "starting_structure": "a calculated one from the Alexandria database"}, "values": {"filled_shells": {"Sc 3d": {"electrons_per_atom": 1.1, "centre_eV": -3.64, "lower_mark_eV": -5.5, "upper_mark_eV": -1.4}, "Rh 4d": {"electrons_per_atom": 6.9, "centre_eV": -3.56, "lower_mark_eV": -6.0, "upper_mark_eV": -0.5}, "Pu 6d": {"electrons_per_atom": 1.5, "centre_eV": -4.6, "lower_mark_eV": -5.9, "upper_mark_eV": -2.7}, "Pu 5f": {"electrons_per_atom": 4.7, "centre_eV": -2.57, "lower_mark_eV": -4.3, "upper_mark_eV": -1.0}, "O 2p": {"electrons_per_atom": 4.7, "centre_eV": -3.36, "lower_mark_eV": -5.5, "upper_mark_eV": -1.4}}, "shares_within_0.3_eV_of_the_valence_band_top_percent": {"Rh 4d": 52, "O 2p": 37, "Sc 3d": 5, "Pu 5f": 2, "Pu 6d": 1, "the rest": 2}, "shares_within_0.3_eV_of_the_conduction_band_bottom_percent": {"O 2p": 35, "Rh 4d": 30, "Pu 5f": 28, "Sc 3d": 5, "Pu 6d": 1, "the rest": 2}, "shares_of_the_highest_filled_state_percent": {"Rh 4d": 50, "O 2p": 45, "Sc 3d": 2, "Pu 6d": 1, "the rest": 2}, "shares_of_the_lowest_empty_state_percent": {"Rh 4d": 38, "O 2p": 30, "Pu 5f": 24, "Sc 3d": 6, "Pu 6d": 1, "the rest": 1}}, "ground_state": {"method": "r²SCAN+U", "program": "dft", "energy_above_hull_meV_per_atom": 123, "magnetic_order": "antiferromagnetic"}, "notes_on_the_results": {"notes": ["The remaining notes are on the crystal's structure and ground state.", "The ground state's moments on plutonium are the spins alone, without the orbital moments that spin–orbit coupling brings. The real moments on plutonium, and their order, may be quite different, or they may vanish.", "An order of the f orbitals strains the crystal by up to 0.3% and shifts atoms by up to 0.01 Å, which is averaged out in the structure that is given.", "The electrons with a U may settle in several states, and this is the lowest that a search found in this cell.", "The crystal has moments on Rh, which has no U, and in our tests on such compounds so narrow a gap in r²SCAN+U was typically a seventh of HSE06's."]}, "run_times": {"this_property": ["r²SCAN+U single point with density of states (24 atoms, 5×5×5 k-mesh, 648-point k-mesh for the density of states, spin-polarised): 7.3 min on 16 vCPUs (Intel Xeon)."]}}